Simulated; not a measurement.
{"formula": "La6CrO12", "space_group": "R-3", "property": "Seebeck coefficient against doping and temperature", "of": {"carriers": "electrons"}, "method": {"name": "Boltzmann equation at a constant relaxation time, on HSE06's bands with spin–orbit coupling, as our own script fitted them to its levels and r²SCAN's", "program": "The DFT code and BoltzTraP2 26.3.1", "known_error": "In our only tests with gaps over 1 eV in r²SCAN, on three oxides and TiCoSb, whose gaps reach 2.2 eV, it fell short of all 14 measured coefficients, typically by a third."}, "notes": ["BoltzTraP2 interpolated the bands from 60 k-points that symmetry leaves distinct, and misses further points near the edges by about 3 meV.", "Each mass is that of one parabolic band with as many electrons and the same conductivity or Seebeck coefficient.", "The values without an axis are for grains of all orientations side by side.", "While one sign of carrier conducts, the coefficient depends on how the relaxation time changes with energy, and not on its length. The second set of values has scattering in proportion to the density of states, which in doped crystals missed measurements by more, nearly always falling short, and sometimes had the wrong sign.", "Doping only moves the Fermi level in the static crystal's bands, which is crude at 10²¹ per cm³. Phonon drag and polarons are left out, and whether the crystal can be so doped or so heated isn't calculated.", "The remaining notes are on the crystal's structure and ground state.", "The gap in r²SCAN is typically 20 to 30% too narrow, by our tests."], "caution": "Some of these results are doubtful; see the notes after them.", "structure": {"cell": {"a": 10.205, "c": 9.884}, "sites": [["La", "18f", 0.0509, 0.2584, 0.65], ["Cr", "3a", 0, 0, 0], ["O", "18f", 0.0393, 0.2289, 0.4057], ["O", "18f", 0.0405, 0.1695, 0.8962]], "relaxed_in": "r²SCAN", "starting_structure": "a guess, made by putting other elements into a known structure and scaling its cell"}, "values": {"net_doping_per_cm3": [1e+18, 1e+19, 1e+20, 1e+21], "seebeck_coefficient_microvolt_per_K": {"300 K": [-769, -570, -372, -172], "600 K": [-811, -613, -414, -213], "900 K": [-828, -630, -431, -230]}, "seebeck_coefficient_with_scattering_by_density_of_states_microvolt_per_K": {"300 K": [-732, -533, -335, -141], "600 K": [-797, -599, -400, -201], "900 K": [-820, -623, -424, -223]}, "seebeck_coefficient_by_axis_microvolt_per_K": {"a": {"300 K": [-775, -577, -378, -178], "600 K": [-816, -617, -418, -217], "900 K": [-831, -633, -434, -233]}, "c": {"300 K": [-760, -562, -363, -162], "600 K": [-805, -606, -408, -206], "900 K": [-823, -625, -426, -225]}}, "conductivity_over_relaxation_time_1e18_per_ohm_m_s": {"300 K": [0.0015, 0.015, 0.15, 1.3], "600 K": [0.00068, 0.0068, 0.068, 0.62], "900 K": [0.00043, 0.0043, 0.043, 0.4]}, "conductivity_over_relaxation_time_by_axis_1e18_per_ohm_m_s": {"a": {"300 K": [0.0013, 0.013, 0.13, 1.1], "600 K": [0.00061, 0.0061, 0.06, 0.55], "900 K": [0.00039, 0.0039, 0.039, 0.36]}, "c": {"300 K": [0.002, 0.02, 0.19, 1.6], "600 K": [0.00084, 0.0084, 0.083, 0.75], "900 K": [0.00051, 0.0051, 0.051, 0.47]}}, "fermi_level_above_the_conduction_band_bottom_eV": {"300 K": [-0.19, -0.13, -0.07, -0.01], "600 K": [-0.43, -0.32, -0.2, -0.07], "900 K": [-0.68, -0.51, -0.33, -0.14]}, "conductivity_mass_in_electron_masses": {"300 K": [19, 19, 19, 22], "600 K": [41, 41, 42, 46], "900 K": [65, 65, 66, 71]}, "seebeck_mass_in_electron_masses": {"300 K": [8.4, 8.4, 8.3, 7.5], "600 K": [5.9, 5.8, 5.8, 5.4], "900 K": [4.5, 4.5, 4.4, 4.1]}, "highest_power_factor_over_relaxation_time_1e10_W_per_m_K2_s": {"300 K": 3.9, "600 K": 2.8, "900 K": 2.1}, "doping_at_that_power_factor_per_cm3": {"300 K": 7e+20, "600 K": 1e+21, "900 K": 1e+21}, "seebeck_coefficient_at_that_power_factor_microvolt_per_K": {"300 K": -199, "600 K": -213, "900 K": -230}, "gap_of_these_bands_eV": 2.03}, "ground_state": {"method": "r²SCAN", "program": "dft", "energy_above_hull_meV_per_atom": 136, "magnetic_order": "none"}, "notes_on_the_results": {"notes": ["The electrons are so heavy that they may hop rather than move in bands, which the calculation assumes.", "The bands are r²SCAN's, corrected by a fit to HSE06's own levels at 36 k-points. Near the edges the fit misses a point that is left out of it by about 8 meV, on average.", "The bands have a gap of 2.03 eV, against a gap of 1.16 eV in r²SCAN with spin–orbit coupling. HSE06 places f bands only roughly, so these results would be unreliable if the narrow f bands of La lay near a band edge, which this calculation doesn't tell.", "Within 0.3 eV of their bottom, the conduction bands have minima at the zone-boundary point k = (0.5, 0.5, 0) (3 valleys), at the zone-boundary point k = (0, 1, 0.5) (one valley, 0.05 eV higher) and at the zone-boundary point k = (0, 1, 0.5) (one valley, 0.11 eV higher). Here k is in the reciprocal axes of the conventional cell. Near the valence band's top the fit misses one of HSE06's own levels by 26 meV. Valleys with a barrier of under 15 meV between them count as one.", "The highest power factor is sought among the dopings of 10¹⁷ to 10²¹ per cm³ that give the coefficient the carriers' own sign, and leave the Fermi level within 0.5 eV of the gap. At 600 and 900 K it is still rising at one of those limits."]}, "run_times": {"this_property": ["r²SCAN+SOC single point with band energies, 4 runs (19 atoms, 54 k-points): from 21 s (bands at 6 k-points) to 44 s (bands at 50 k-points) on 16 vCPUs (Intel Xeon), summing to 2.2 min.", "Gaussian-process model of a hybrid's correction to the bands, 3 runs: 1 to 3 s each on 4 vCPUs (Intel Xeon), summing to 6 s.", "HSE06+SOC single point with band energies, 4 runs (19 atoms, 3×3×3 k-mesh, light settings): from 2.4 min (bands at 6 k-points) to 2.9 min (bands at 9 k-points) on 32 vCPUs (Intel Xeon), summing to 10 min.", "BoltzTraP2, band interpolation and Boltzmann transport (19 atoms, 18 bands, 60 irreducible k-points): 5 s on 4 vCPUs (Intel Xeon).", "BoltzTraP2, band interpolation and search for valleys (19 atoms, 18 bands, 60 irreducible k-points): 2 s on 4 vCPUs (Intel Xeon).", "Together these used 6.0 vCPU-hours."]}}